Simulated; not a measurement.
{"formula": "Cs3P2", "space_group": "C2/c", "property": "orbital make-up of the electronic states", "method": {"name": "r²SCAN+rVV10, with Löwdin's projections of the states", "program": "our DFT code", "known_error": "In our tests on 61 crystals, our DFT code and VASP agreed within 0.05 eV on a centre and 1 point on a share nine times in ten, but another choice of orbitals often changes a share by 10 to 60% of itself, and typically moves a centre by 0.1 eV, or by 0.3 for an early metal's d and 0.7 for a metal's p."}, "notes": ["Our DFT code projects the states on free atoms' orbitals, made orthogonal by Löwdin's method, and our own script averages over energy, so counts and shares are approximate.", "A shell's centre is the mean energy of the middle 80% of its filled states, over all its element's atoms, and its marks are the means around their 10% and 90% points. Its count includes its share of the bonds, so a formally empty shell has one too.", "Energies are from the Fermi level, and states are counted down to −17 eV. A shell may have gaps between its marks, so its centre is a mean and needn't be a level. Weight in a distant band can pull a mark far out, and the centre too.", "Densities of states are of both spins, and are converged to about 5%, except beside narrow peaks and in dips. Those at the Fermi level are averaged over about 0.1 eV, so beside a steep edge they take in its tail.", "The empty d shell of Cs isn't projected on, though those of Ca, Sr and Ba are. So the other atoms' figures take in part of that weight, and can read up to about a fifth higher than they would beside one of those three.", "The rest of the states lies in shells that aren't named, such as most elements' outer s, or in no orbital, as between the atoms. Most metals' empty p shells aren't projected on, so their neighbours' counts and shares take in part of that weight.", "These states are calculated without spin–orbit coupling, which would split Cs 5p."], "caution": "The crystal's structure or ground state is in some doubt; see the notes after the results.", "structure": {"cell": {"a": 9.02, "b": 9.242, "c": 9.224, "beta": 103.93}, "sites": [["Cs", "4e", 0, 0.1717, 0.25], ["Cs", "8f", 0.2081, 0.4591, 0.977], ["P", "8f", 0.0785, 0.2053, 0.6791]], "relaxed_in": "r²SCAN+rVV10", "starting_structure": "a calculated one, made by putting other elements into a structure from the Materials Project or the Crystallography Open Database and relaxing it with the learned potential PET-OMat"}, "values": {"filled_shells": {"Cs 5p": {"electrons_per_atom": 5.9, "centre_eV": -10.16, "lower_mark_eV": -10.8, "upper_mark_eV": -9.6}, "P 3p": {"electrons_per_atom": 4.2, "centre_eV": -2.2, "lower_mark_eV": -5.7, "upper_mark_eV": -0.3}}, "states_at_the_fermi_level_per_eV_per_atom": 0.41, "mean_states_per_eV_per_atom_in_ranges_from_the_fermi_level": {"−1.5 to 0 eV": 0.4, "−0.3 to 0 eV": 0.54, "0 to 0.3 eV": 0.62, "0 to 1.5 eV": 0.15}, "shares_at_the_fermi_level_percent": {"P 3p": 80, "the rest": 20}, "states_at_the_fermi_level_per_eV_per_atom_of_its_element": {"P 3p": 0.82}}, "ground_state": {"method": "r²SCAN+rVV10", "program": "our DFT code", "energy_above_hull_meV_per_atom": 0, "magnetic_order": "ferromagnetic", "kind_of_order_is_decided_in_this_method": false}, "notes_on_the_results": {"notes": ["Within 1.5 eV of the Fermi level the density of states, per eV and atom and averaged over about 0.1 eV, is highest (0.96) at −0.40 eV. It stays above half of that from −0.88 to −0.12 eV. Unaveraged, it is under 0.002, as in a gap or a very light band, from about +0.37 to +1.27 eV.", "The remaining notes are on the crystal's structure and ground state.", "DFT often gives a metal weak moments that the real one lacks, so this one's may not be real."]}, "run_times": {"this_property": ["Our DFT code, r²SCAN+rVV10 single point with density of states (10 atoms, 144 k-points, 968-point k-mesh for the density of states, spin-polarised): 90 s on 16 vCPUs (Intel Xeon)."]}}